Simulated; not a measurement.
{"formula": "HfTi4Mn5", "space_group": "P4/mmm", "property": "magnetic ground state among collinear orders", "method": {"name": "r²SCAN", "program": "dft", "known_error": "On metals of V to Ni other than oxides and halides in our tests, it told rightly whether a magnet has a net moment or is an antiferromagnet in 82 of 96, made strong magnets' net moments 14% too large on average, and gave moments to 13 of 22 that have no magnetic order. Its competing phases and elements may have used any of our builds. Put on one zero, their energies agreed within 0.13 meV per atom in nine of ten, but about one magnetic run in fifty ended in another state."}, "notes": ["The moments are spins alone, and a site's is that within a sphere whose radius is about 0.4 of its atom's shortest bond.", "A label such as Ti1 counts that element's sites, in the structure's order.", "The values with spin–orbit coupling rest on a further run, with no atom moved and the spins started along c. All the others leave it out.", "Moments that are too large can reverse the polarisation's sign, as they do in iron.", "In our tests r²SCAN made most magnetic metals' net moments too large, a few by over half. A weak moment can be several times too large, and even a large one may not be real.", "r²SCAN's large moments on Mn made several metals' volumes over 5% too large in our tests."], "caution": "Some of these results are doubtful; see the notes after them.", "values": {"magnetic_order": "ferrimagnetic", "kind_of_order_is_decided_in_this_method": true, "net_moment_μB_per_formula_unit": 7.18, "magnetisation_T": 0.56, "site_moments_μB": {"Hf": -0.51, "Ti1": -0.9, "Ti2": -0.88, "Mn1": 2.75, "Mn2": 3.26, "Mn3": 1.91}, "spin_polarisation_at_fermi_level_percent": -57, "with_spin_orbit": {"sizes_of_spin_moments_μB": {"Hf": 0.53, "Ti": 0.9, "Mn": {"from": 1.92, "to": 3.23}}, "net_spin_moment_μB_per_formula_unit": 7.03}, "without_it_on_the_same_k_points": {"sizes_of_spin_moments_μB": {"Hf": 0.53, "Ti": 0.9, "Mn": {"from": 1.92, "to": 3.24}}, "net_spin_moment_μB_per_formula_unit": 7.06}, "list_of_orders": [{"order": "parallel spins on Mn1, Mn2 and Mn3 with Hf, Ti1 and Ti2 opposed", "energy_meV_per_magnetic_atom": 0}, {"order": "spins opposed in none of the Mn1–Mn3 pairs at 3.05 Å, none of the Mn1–Mn1 pairs at 3.05 Å, none of the Mn2–Mn3 pairs at 3.08 Å and all of the Mn2–Mn2 pairs at 3.84 Å", "energy_meV_per_magnetic_atom": 25}, {"order": "spins opposed in all of the Mn1–Mn3 pairs at 3.05 Å, none of the Mn1–Mn1 pairs at 3.05 Å, none of the Mn2–Mn3 pairs at 3.08 Å and none of the Mn2–Mn2 pairs at 3.84 Å", "energy_meV_per_magnetic_atom": 67}]}, "structure": {"cell": {"a": 3.053, "c": 16.1}, "sites": [["Hf", "1a", 0, 0, 0], ["Ti", "2g", 0, 0, 0.2192], ["Ti", "2g", 0, 0, 0.4018], ["Mn", "1d", 0.5, 0.5, 0.5], ["Mn", "2h", 0.5, 0.5, 0.1194], ["Mn", "2h", 0.5, 0.5, 0.3107]], "relaxed_in": "r²SCAN", "starting_structure": "a calculated one from the Alexandria database"}, "ground_state": {"method": "r²SCAN", "program": "dft", "energy_above_hull_meV_per_atom": 34}, "notes_on_the_results": {"notes": ["By their coarse meshes of k-points, the list's energies can be several meV off.", "The polarisation is averaged over about 0.1 eV, and is negative since it favours the minority spin.", "This is the lowest state found from 44 collinear starts. The list's distances and energies, per Mn, are from rougher runs with fewer k-points, on one structure close to the final one. With the two compared states relaxed and with the full k-points, the best other state whose large spins aren't parallel lies 19.7 meV per Mn higher. The list leaves out further states, from +69 up.", "The best other state has relaxed into a structure that differs from the ground state's by a strain of up to 5.2% and shifts of up to 0.33 Å. A start with parallel spins that is relaxed from there reaches no clearly lower form."]}}